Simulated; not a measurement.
{"formula": "InAl3As4", "space_group": "P-43m", "property": "a dopant's or impurity's charge states, levels and formation energy", "of": {"defect": "Pd on In's site"}, "series": ["Guests on In's site in InAl3As4 (P-43m)", "Pd on In's site in different crystals"], "results": {"r²SCAN": {"method": {"name": "r²SCAN supercell at one k-point, searched from several starting structures in PBEsol, corrected for its size, and set against HSE06's band edges, with the energies of the states that are stable or nearly so from a larger supercell of 96 atoms", "program": "VASP 6.6.1 for the supercells and the alignment of the band edges, and our DFT code for the host's permittivities, gap in HSE06 and competing phases, with our own scripts for the search, the relaxations and the size correction", "known_error": "As it's run here, against 33 measured levels of 4d and 5d metals on a site (21 in Si or Ge), this method was 0.18 eV off on average, or 14% of the gap (35% at worst), and mostly too high, where guessing mid-gap is 26% off. Any that it didn't find in the gap (5) count as at its edge. That passed our mark. The tests of the method as it's run here weren't blind: the calculation, and our rules for which values count, were refined after results on those cases had been seen, though nothing was fitted to them. Formation energies were checked only for 8 interstitial 3d metals in Si, and were 0.43 eV (16%) from measured ones on average, and mostly too low.", "formation_energies": "They are VASP's, all shifted by under 0.01 eV, which is our DFT code's difference from it on single points at a charge of −1, each with its own elements. That is because VASP's PAW files here are lighter."}, "values": {"host_band_gap_in_HSE06_eV": 2.15, "stable_charges": [2, 1, 0, -1, -2, -3], "transition_levels": [{"charges": "+2/+1", "above_valence_band_eV": 0.04, "below_conduction_band_eV": 2.11}, {"charges": "+1/0", "above_valence_band_eV": 0.41, "below_conduction_band_eV": 1.74}, {"charges": "0/-1", "above_valence_band_eV": 0.95, "below_conduction_band_eV": 1.2}, {"charges": "-1/-2", "above_valence_band_eV": 1.66, "below_conduction_band_eV": 0.49}, {"charges": "-2/-3", "above_valence_band_eV": 2.12, "below_conduction_band_eV": 0.03}], "formation_energy_with_fermi_level_at_valence_band_top_eV": {"+3": 2.33, "+2": 1.79, "+1": 1.84, "0": 2.25, "-1": 3.2, "-2": 4.86, "-3": 6.97}, "formation_energy_with_fermi_level_in_mid_gap_eV": 2.12, "growth_for_these_energies": {"favours_the_defect": "most", "chemical_potentials_from_elements_at_0_K_eV": {"Pd": -0.75, "In": -0.64}, "in_equilibrium_with": ["the phases into which the crystal would decompose, in its place", "solid PdAs₂ from the Materials Project", "solid InAs from the Materials Project", "solid AlAs from the Materials Project", "solid PdAl from the Materials Project"]}, "unpaired_electrons": {"+2": 1, "+1": null, "0": null, "-1": null, "-2": 1, "-3": 0}, "capture_of_a_carrier": {"charge_before": 0, "captures": "electron", "zero_phonon_line_eV": 1.2, "relaxation_energy_eV": 0.17, "mean_phonon_energy_meV": 29, "huang_rhys_factor": 6.0, "classical_barrier_to_nonradiative_capture_eV": 1.51, "emission_peak_if_radiative_eV": 1.03, "emission_width_at_300_K_eV": 0.23}}, "bader_charges": {"method": "Bader's partition of r²SCAN's density in our DFT code, on VASP's structures and spins, in units of e. They are usually much smaller than formal charges.", "by_the_cell's_charge": {"+2": {"guest": -0.04, "atom_that_it_replaces": 0.83, "nearest_neighbours": [{"element": "As", "count": 4, "mean_charge": -1.31, "in_the_perfect_crystal": -1.78}]}, "+1": {"guest": -0.06, "atom_that_it_replaces": 0.83, "nearest_neighbours": [{"element": "As", "count": 4, "mean_charge": -1.41, "in_the_perfect_crystal": -1.78}]}, "0": {"guest": -0.02, "atom_that_it_replaces": 0.83, "nearest_neighbours": [{"element": "As", "count": 4, "mean_charge": -1.56, "in_the_perfect_crystal": -1.78}]}, "−1": {"guest": -0.07, "atom_that_it_replaces": 0.83, "nearest_neighbours": [{"element": "As", "count": 4, "mean_charge": -1.68, "in_the_perfect_crystal": -1.78}]}, "−2": {"guest": -0.17, "atom_that_it_replaces": 0.83, "nearest_neighbours": [{"element": "As", "count": 4, "mean_charge": -1.78, "in_the_perfect_crystal": -1.78}]}, "−3": {"guest": -0.31, "atom_that_it_replaces": 0.83, "nearest_neighbours": [{"element": "As", "count": 4, "mean_charge": -1.85, "in_the_perfect_crystal": -1.78}]}}}, "second_code": {"method": "Our DFT code repeated the stable states in r²SCAN as single points on VASP's structures and spins, with its own PAW files and its own energies of the elements. It then searched each for a lower electronic state, with the spin free and the atoms held. The structures, the band edges, any change in a larger supercell and any hydrogen-like estimate are taken from the first calculation, so those aren't checked.", "levels_above_valence_band": {"(+2/+1)": {"VASP_eV": 0.04, "dft_eV": 0.05, "difference_as_percent_of_the_gap": 0.2}, "(+1/0)": {"VASP_eV": 0.41, "dft_eV": 0.4, "difference_as_percent_of_the_gap": -0.4}, "(0/−1)": {"VASP_eV": 0.95, "dft_eV": 0.94, "difference_as_percent_of_the_gap": -0.2}, "(−1/−2)": {"VASP_eV": 1.66, "dft_eV": 1.65, "difference_as_percent_of_the_gap": -0.3}, "(−2/−3)": {"VASP_eV": 2.12, "dft_eV": 2.11, "difference_as_percent_of_the_gap": -0.4}}, "formation_energy_from_the_elements_in_mid_gap": {"VASP_eV": 2.01, "dft_eV": 2.01, "difference_as_percent": 0.0}, "search_by_charge": {"+2": "It found no state more than 0.05 eV lower.", "+1": "It found no state more than 0.05 eV lower.", "0": "It found no state more than 0.05 eV lower.", "−1": "It found no state more than 0.05 eV lower.", "−2": "It found no state more than 0.05 eV lower.", "−3": "It found no state more than 0.05 eV lower."}}, "g0w0": {"method": "Our DFT code ran G₀W₀ from r²SCAN, without spin–orbit coupling, on the host's own cell, with a k-mesh of 3×3×3, and on the defect's closed shells, with the supercell's 48 sites and one k-point. A closed shell's quasiparticle gives the level with the atoms held, and our own code corrects that for the cell's size, taking its charge as a point. VASP's energy of the relaxation that follows is added where an electron leaves, and subtracted where one arrives. A level that takes several electrons at once is the mean of its steps. These levels weren't converged in the cell's size or checked against measurements, and a d or f level can depend strongly on the functional from which G₀W₀ starts.", "host's_gap_eV": 2.34, "levels": {"(+2/+1)": {"r²SCAN's_level_as_percent_of_HSE06's_gap": 2, "doubt": "Our DFT code warned of this quasiparticle, or it mixes several of r²SCAN's orbitals.", "G₀W₀'s_level_above_its_valence_band_eV": 0.14, "as_percent_of_its_gap": 6, "steps": [{"from_charge": 1, "to_charge": 2, "G₀W₀'s_level_with_the_atoms_held_eV": -0.18, "r²SCAN's_relaxation_energy_eV": 0.13, "change_in_a_larger_supercell_eV": 0.19}]}, "(−2/−3)": {"r²SCAN's_level_as_percent_of_HSE06's_gap": 98, "G₀W₀'s_level_above_its_valence_band_eV": 2.28, "as_percent_of_its_gap": 97, "steps": [{"from_charge": -3, "to_charge": -2, "G₀W₀'s_level_with_the_atoms_held_eV": 2.21, "r²SCAN's_relaxation_energy_eV": 0.15, "change_in_a_larger_supercell_eV": -0.07}]}}}}, "HSE06": {"method": {"name": "HSE06 supercell at one k-point, with the atoms relaxed from where r²SCAN left them after a search in PBEsol, and from its own state with a further hole, and corrected for its size, with r²SCAN's changes of energy in a larger supercell of 96 atoms", "program": "Our DFT code, after the semilocal runs in VASP 6.6.1, with our own scripts for the search, the relaxations and the size correction", "known_error": "As it's run here, against 33 measured levels of 4d and 5d metals on a site (21 in Si or Ge), this method was 0.12 eV off on average, or 10% of the gap (32% at worst), and mostly too high, where guessing mid-gap is 26% off. Any that it didn't find in the gap (6) count as at its edge. That passed our mark. The tests of the method as it's run here weren't blind: the calculation, and our rules for which values count, were refined after results on those cases had been seen, though nothing was fitted to them."}, "values": {"host_band_gap_eV": 2.15, "stable_charges": [1, 0, -1, -2, -3], "transition_levels": [{"charges": "+1/0", "above_valence_band_eV": 0.32, "below_conduction_band_eV": 1.83}, {"charges": "0/-1", "above_valence_band_eV": 0.84, "below_conduction_band_eV": 1.31}, {"charges": "-1/-2", "above_valence_band_eV": 1.57, "below_conduction_band_eV": 0.59}, {"charges": "-2/-3", "above_valence_band_eV": 2.11, "below_conduction_band_eV": 0.04}], "capture_of_a_carrier": {"charge_before": 0, "captures": "electron", "zero_phonon_line_eV": 1.31, "relaxation_energy_eV": 0.18, "mean_phonon_energy_meV": 28, "huang_rhys_factor": 6.3, "classical_barrier_to_nonradiative_capture_eV": 1.8, "emission_peak_if_radiative_eV": 1.13, "emission_width_at_300_K_eV": 0.24}}}, "DD-RSH-CAM": {"method": {"name": "DD-RSH-CAM supercell at one k-point, with the atoms relaxed from where r²SCAN left them after a search in PBEsol, and corrected for its size, with r²SCAN's changes of energy in a larger supercell of 96 atoms", "program": "Our DFT code, after the semilocal runs in VASP 6.6.1, with our own scripts for the search, the relaxations and the size correction", "known_error": "As it's run here, against 31 measured levels of 4d and 5d metals on a site (21 in Si or Ge), this method was 0.17 eV off on average, or 13% of the gap (32% at worst), and mostly too high, where guessing mid-gap is 25% off. Any that it didn't find in the gap (6) count as at its edge. That passed our mark. It gave no value for 2 more. The tests of the method as it's run here weren't blind: the calculation, and our rules for which values count, were refined after results on those cases had been seen, though nothing was fitted to them."}, "values": {"host_band_gap_eV": 2.26, "stable_charges": [1, 0, -1, -2, -3], "transition_levels": [{"charges": "+1/0", "above_valence_band_eV": 0.34, "below_conduction_band_eV": 1.91}, {"charges": "0/-1", "above_valence_band_eV": 0.87, "below_conduction_band_eV": 1.38}, {"charges": "-1/-2", "above_valence_band_eV": 1.62, "below_conduction_band_eV": 0.63}, {"charges": "-2/-3", "above_valence_band_eV": 2.24, "below_conduction_band_eV": 0.02}], "capture_of_a_carrier": {"charge_before": 0, "captures": "electron", "zero_phonon_line_eV": 1.38, "relaxation_energy_eV": 0.2, "mean_phonon_energy_meV": 28, "huang_rhys_factor": 7.0, "classical_barrier_to_nonradiative_capture_eV": 1.75, "emission_peak_if_radiative_eV": 1.18, "emission_width_at_300_K_eV": 0.25}}}}, "agreement": "The functionals r²SCAN, HSE06 and DD-RSH-CAM agree that this defect can turn positive (a donor level) or negative (an acceptor level), but not on its charges: in r²SCAN it is stable at a charge of +2, +1, 0, −1, −2 and −3; in HSE06 and DD-RSH-CAM at +1, 0, −1, −2 and −3. A level counts here however deep it is, and needn't dope the crystal. Of the levels that can be compared, (0/−1) differs most: r²SCAN, HSE06 and DD-RSH-CAM put it 44%, 39% and 38% of the way up their gaps, and differ by 6% of the gap. These results aren't independent: the hybrids start from r²SCAN's structures and spins, from each other's, or from their own with a further hole, and try no other charge, and r²SCAN takes HSE06's band edges.", "formation_energy_from_the_elements_in_mid_gap": {"about": "The guest comes from its element at 0 K, and any atom that it replaces returns to its own, so no compound limits their chemical potentials. The Fermi level is in the middle of HSE06's gap, and each method has its own lowest charge there. The elements have r²SCAN's structures and magnetic orders in each method, but for weak moments and moves worth under 0.05 eV, and any change that r²SCAN found in a larger supercell is added in each, unless the notes on HSE06 say otherwise. Unless it's noted otherwise, the r²SCAN and rev-vdW-DF2 values are VASP's, shifted by our DFT code's difference from it on single points in r²SCAN. The HSE06 value comes from the same code and supercells as its levels, with no dispersion forces. The rev-vdW-DF2 value comes from single points in VASP on r²SCAN's structures and spins, at each charge within 0.5 eV of the lowest in r²SCAN. HSE06's and rev-vdW-DF2's formation energies haven't been checked against measurements. HSE06's value rests on elemental Pd, and a hybrid is poorly suited to a metal with partly filled d bands.", "r²SCAN": {"program": "VASP, shifted towards our DFT code", "charge": -1, "energy_eV": 2.01}, "HSE06": {"program": "our DFT code", "charge": -1, "energy_eV": 1.68, "by_charge_with_fermi_level_at_valence_band_top_eV": {"+1": 1.59, "0": 1.91, "−1": 2.75, "−2": 4.32, "−3": 6.43}}, "rev-vdW-DF2": {"program": "VASP, shifted towards our DFT code", "charge": -1, "energy_eV": 1.66}, "agreement": {"on_the_sign": "they agree", "spread_eV": 0.35, "spread_as_percent_of_the_mean_size": 20}}, "explaining_quantities": {"about": "These are for the first supercell, and the charges that came out stable, except those whose energy is only an estimate. Each functional relaxes from the last one's structure, and stops once it's predicted to gain under 8 meV more (16 in r²SCAN, after its first step), so distances may be a few hundredths of an Å off its own minimum, or still the last one's. One k-point can split bonds that should be equal, by as much as 6% for a soft centre in a narrow gap, and so a splitting of that size doesn't show a real distortion. A guest's move off its site may be false too. Orbitals are Kohn–Sham ones at the supercell's one k-point, which misses the band edges, and count from that functional's own valence-band top with no correction for the cell's charge, so they aren't transition levels. The nearest atoms needn't all be bonded.", "host_band_edges_on_r²SCAN's_structure_with_the_mean_potentials_aligned": {"r²SCAN": {"valence_band_top_eV": 0.0, "conduction_band_bottom_eV": 1.87}, "HSE06": {"valence_band_top_eV": -0.21, "conduction_band_bottom_eV": 1.94}}, "host_static_permittivity_in_r²SCAN_principal_values": [11.2, 11.2, 11.2], "r²SCAN": {"moments_and_shares": "within VASP's atomic spheres", "nearest_atoms_of_the_replaced_atom_Å": {"As": [2.61, 2.61, 2.61, 2.61]}, "by_charge": {"+2": {"nearest_atoms_Å": {"As": [2.46, 2.46, 2.46, 2.47]}, "guest_off_its_site_Å": 0.05, "largest_move_of_a_host_atom_Å": 0.19, "the_cell's_moment_μB": 1, "moment_on_the_guest_μB": 0.22, "highest_filled_orbital": {"eV": -0.25, "percent_on_the_guest": 28}, "lowest_empty_orbital": {"eV": 0.05, "percent_on_the_guest": 35}}, "+1": {"is_settled": false, "nearest_atoms_Å": {"As": [2.45, 2.45, 2.48, 2.48]}, "guest_off_its_site_Å": 0.14, "largest_move_of_a_host_atom_Å": 0.25, "the_cell's_moment_μB": 0, "highest_filled_orbital": {"eV": -0.06, "percent_on_the_guest": 35}, "lowest_empty_orbital": {"eV": 0.34, "percent_on_the_guest": 38}}, "0": {"is_settled": false, "nearest_atoms_Å": {"As": [2.49, 2.49, 2.49, 2.49]}, "guest_off_its_site_Å": 0.01, "largest_move_of_a_host_atom_Å": 0.12, "the_cell's_moment_μB": 3, "moment_on_the_guest_μB": 0.85, "highest_filled_orbital": {"eV": 0.13, "percent_on_the_guest": 37}, "lowest_empty_orbital": {"eV": 0.66, "percent_on_the_guest": 47}}, "-1": {"is_settled": false, "nearest_atoms_Å": {"As": [2.47, 2.47, 2.5, 2.5]}, "guest_off_its_site_Å": 0.14, "largest_move_of_a_host_atom_Å": 0.2, "the_cell's_moment_μB": 2, "moment_on_the_guest_μB": 0.68, "highest_filled_orbital": {"eV": 0.57, "percent_on_the_guest": 49}, "lowest_empty_orbital": {"eV": 1.05, "percent_on_the_guest": 53}}, "-2": {"nearest_atoms_Å": {"As": [2.47, 2.47, 2.48, 2.48]}, "guest_off_its_site_Å": 0.01, "largest_move_of_a_host_atom_Å": 0.16, "the_cell's_moment_μB": 1, "moment_on_the_guest_μB": 0.39, "highest_filled_orbital": {"eV": 1.0, "percent_on_the_guest": 56}, "lowest_empty_orbital": {"eV": 1.42, "percent_on_the_guest": 58}}, "-3": {"nearest_atoms_Å": {"As": [2.45, 2.46, 2.46, 2.46]}, "guest_off_its_site_Å": 0.01, "largest_move_of_a_host_atom_Å": 0.17, "the_cell's_moment_μB": 0, "highest_filled_orbital": {"eV": 1.35, "percent_on_the_guest": 61}, "lowest_empty_orbital": {"eV": 2.39, "percent_on_the_guest": 3}}}}, "HSE06": {"moments_and_shares": "Hirshfeld's and Voronoi's, in our DFT code", "nearest_atoms_of_the_replaced_atom_Å": {"As": [2.6, 2.6, 2.6, 2.6]}, "by_charge": {"+1": {"nearest_atoms_Å": {"As": [2.44, 2.44, 2.47, 2.47]}, "guest_off_its_site_Å": 0.14, "largest_move_of_a_host_atom_Å": 0.27, "the_cell's_moment_μB": 0, "highest_filled_orbital": {"eV": -0.21, "percent_on_the_guest": 16}, "lowest_empty_orbital": {"eV": 0.69, "percent_on_the_guest": 24}}, "0": {"nearest_atoms_Å": {"As": [2.48, 2.48, 2.48, 2.49]}, "guest_off_its_site_Å": 0.01, "largest_move_of_a_host_atom_Å": 0.13, "the_cell's_moment_μB": 3, "moment_on_the_guest_μB": 0.94, "highest_filled_orbital": {"eV": -0.01, "percent_on_the_guest": 20}, "lowest_empty_orbital": {"eV": 1.02, "percent_on_the_guest": 29}}, "-1": {"nearest_atoms_Å": {"As": [2.46, 2.47, 2.5, 2.5]}, "guest_off_its_site_Å": 0.15, "largest_move_of_a_host_atom_Å": 0.2, "the_cell's_moment_μB": 2, "moment_on_the_guest_μB": 0.76, "highest_filled_orbital": {"eV": 0.4, "percent_on_the_guest": 23}, "lowest_empty_orbital": {"eV": 1.45, "percent_on_the_guest": 35}}, "-2": {"nearest_atoms_Å": {"As": [2.47, 2.47, 2.48, 2.48]}, "guest_off_its_site_Å": 0.01, "largest_move_of_a_host_atom_Å": 0.16, "the_cell's_moment_μB": 1, "moment_on_the_guest_μB": 0.46, "highest_filled_orbital": {"eV": 0.8, "percent_on_the_guest": 31}, "lowest_empty_orbital": {"eV": 1.92, "percent_on_the_guest": 40}}, "-3": {"nearest_atoms_Å": {"As": [2.45, 2.45, 2.45, 2.46]}, "guest_off_its_site_Å": 0.01, "largest_move_of_a_host_atom_Å": 0.16, "the_cell's_moment_μB": 0, "highest_filled_orbital": {"eV": 1.2, "percent_on_the_guest": 37}, "lowest_empty_orbital": {"eV": 2.68, "percent_on_the_guest": 1}}}}, "DD-RSH-CAM": {"moments_and_shares": "Hirshfeld's and Voronoi's, in our DFT code", "nearest_atoms_of_the_replaced_atom_Å": {"As": [2.61, 2.61, 2.61, 2.61]}, "by_charge": {"+1": {"nearest_atoms_Å": {"As": [2.44, 2.44, 2.46, 2.46]}, "guest_off_its_site_Å": 0.15, "largest_move_of_a_host_atom_Å": 0.29, "the_cell's_moment_μB": 0, "highest_filled_orbital": {"eV": -0.23, "percent_on_the_guest": 13}, "lowest_empty_orbital": {"eV": 0.84, "percent_on_the_guest": 22}}, "0": {"no_atom_moved_in_this_functional": true, "nearest_atoms_Å": {"As": [2.49, 2.49, 2.49, 2.49]}, "guest_off_its_site_Å": 0.01, "largest_move_of_a_host_atom_Å": 0.12, "the_cell's_moment_μB": 3, "moment_on_the_guest_μB": 0.96, "highest_filled_orbital": {"eV": -0.05, "percent_on_the_guest": 17}, "lowest_empty_orbital": {"eV": 1.21, "percent_on_the_guest": 29}}, "-1": {"nearest_atoms_Å": {"As": [2.47, 2.47, 2.5, 2.5]}, "guest_off_its_site_Å": 0.17, "largest_move_of_a_host_atom_Å": 0.21, "the_cell's_moment_μB": 2, "moment_on_the_guest_μB": 0.82, "highest_filled_orbital": {"eV": 0.32, "percent_on_the_guest": 18}, "lowest_empty_orbital": {"eV": 1.68, "percent_on_the_guest": 36}}, "-2": {"nearest_atoms_Å": {"As": [2.48, 2.48, 2.48, 2.48]}, "guest_off_its_site_Å": 0.01, "largest_move_of_a_host_atom_Å": 0.16, "the_cell's_moment_μB": 1, "moment_on_the_guest_μB": 0.54, "highest_filled_orbital": {"eV": 0.71, "percent_on_the_guest": 27}, "lowest_empty_orbital": {"eV": 2.25, "percent_on_the_guest": 41}}, "-3": {"nearest_atoms_Å": {"As": [2.44, 2.45, 2.45, 2.45]}, "guest_off_its_site_Å": 0.01, "largest_move_of_a_host_atom_Å": 0.17, "the_cell's_moment_μB": 0, "highest_filled_orbital": {"eV": 1.13, "percent_on_the_guest": 33}, "lowest_empty_orbital": {"eV": 2.78, "percent_on_the_guest": 1}}}}}, "structure": {"host": {"relaxed_in": "r²SCAN", "relaxed_by": "our DFT code", "cell": {"a": 5.781}, "sites": [["In", "1a", 0, 0, 0], ["Al", "3c", 0, 0.5, 0.5], ["As", "4e", 0.2605, 0.2605, 0.2605]], "starting_structure": "an ordered model of a disordered alloy, made by putting other elements into a structure from the Materials Project or the Crystallography Open Database and relaxing it with the learned potential PET-OMat"}, "defect_in_r²SCAN": {"supercell_vectors_Å": [[-5.781, -5.781, 5.781], [-5.781, 5.781, 5.781], [-5.781, 0.0, -11.561]], "the_16_nearest_atoms_from_the_guest_by_charge_Å": {"+2": [["As", 1.45, 1.44, 1.37], ["As", 1.52, -1.31, -1.43], ["As", -1.46, 1.44, -1.37], ["As", -1.52, -1.31, 1.44], ["Al", 0.07, -2.77, 2.83], ["Al", -0.07, -2.77, -2.84], ["Al", -2.91, -2.8, -0.05], ["Al", 2.92, -2.8, 0.05], ["Al", -0.04, 2.9, 2.85], ["Al", 0.04, 2.9, -2.86], ["Al", -2.91, -0.01, -2.87], ["Al", 2.92, -0.01, 2.86], ["Al", -2.91, 2.94, 0.08], ["Al", 2.91, 2.94, -0.08], ["Al", -2.93, 0.12, 2.92], ["Al", 2.94, 0.11, -2.93]], "+1, not settled": [["As", 1.6, -1.18, -1.43], ["As", -1.59, -1.18, 1.45], ["As", 1.48, 1.49, 1.32], ["As", -1.49, 1.5, -1.3], ["Al", -0.04, -2.63, -2.79], ["Al", 0.05, -2.63, 2.8], ["Al", -2.94, -2.7, 0.0], ["Al", 2.95, -2.7, 0.02], ["Al", 0.01, 2.94, -2.8], ["Al", -0.01, 2.94, 2.81], ["Al", -2.92, 0.09, -2.83], ["Al", 2.93, 0.09, 2.85], ["Al", 2.98, 0.19, -2.93], ["Al", -2.97, 0.19, 2.94], ["Al", 2.92, 3.01, -0.07], ["Al", -2.91, 3.02, 0.09]], "0, not settled": [["As", 1.44, 1.44, 1.43], ["As", 1.44, -1.43, -1.44], ["As", -1.43, 1.44, -1.44], ["As", -1.44, -1.44, 1.44], ["Al", 0.02, -2.87, 2.86], ["Al", -2.86, -2.87, -0.02], ["Al", -0.01, -2.86, -2.87], ["Al", 2.87, -2.87, 0.01], ["Al", -0.01, 2.87, 2.86], ["Al", 2.87, 0.0, 2.86], ["Al", -2.87, 2.87, 0.01], ["Al", -2.87, 0.0, -2.87], ["Al", -2.87, 0.01, 2.87], ["Al", 0.02, 2.87, -2.87], ["Al", 2.87, 2.87, -0.02], ["Al", 2.87, 0.01, -2.88]], "-1, not settled": [["As", 1.53, -1.25, -1.48], ["As", -1.53, -1.24, 1.49], ["As", -1.42, 1.54, -1.37], ["As", 1.41, 1.53, 1.38], ["Al", 0.02, -2.68, -2.84], ["Al", -0.03, -2.68, 2.84], ["Al", 2.88, -2.7, -0.03], ["Al", -2.88, -2.7, 0.04], ["Al", -2.86, 0.16, -2.84], ["Al", 2.86, 0.16, 2.84], ["Al", -0.01, 2.97, -2.82], ["Al", 0.0, 2.97, 2.83], ["Al", 2.92, 0.14, -2.91], ["Al", -2.92, 0.14, 2.92], ["Al", 2.85, 2.99, 0.0], ["Al", -2.86, 2.99, 0.01]], "-2": [["As", 1.46, -1.36, -1.46], ["As", -1.46, -1.35, 1.46], ["As", -1.46, 1.36, -1.46], ["As", 1.45, 1.36, 1.47], ["Al", 2.83, 2.81, 0.04], ["Al", -0.03, 2.81, -2.84], ["Al", -2.84, 2.81, -0.03], ["Al", 2.84, -2.81, -0.04], ["Al", -2.85, -2.8, 0.05], ["Al", 0.02, 2.81, 2.84], ["Al", 0.04, -2.81, -2.85], ["Al", -0.05, -2.81, 2.86], ["Al", 2.88, 0.04, 2.9], ["Al", -2.89, 0.04, -2.89], ["Al", 2.9, -0.04, -2.89], ["Al", -2.91, -0.04, 2.9]], "-3": [["As", 1.4, -1.45, -1.41], ["As", -1.41, 1.42, -1.42], ["As", -1.4, -1.44, 1.42], ["As", 1.4, 1.42, 1.44], ["Al", 2.83, -0.08, -2.82], ["Al", 2.82, 2.83, 0.07], ["Al", -2.83, 0.05, -2.83], ["Al", -0.04, 2.84, -2.82], ["Al", -2.83, 2.83, -0.04], ["Al", -2.83, -0.08, 2.84], ["Al", 2.82, 0.05, 2.85], ["Al", 0.03, 2.84, 2.85], ["Al", 2.83, -2.87, -0.06], ["Al", -2.84, -2.87, 0.09], ["Al", 0.07, -2.88, -2.84], ["Al", -0.08, -2.88, 2.87]]}}}, "notes": {"on all the methods": ["Charges from +3 to −3 were calculated, in a supercell of 48 atoms whose images lie 10.0 Å apart. There, at one mean-value k-point, away from Γ, VASP relaxed 56 defect structures with PBEsol, and then, with r²SCAN, the best at each charge that the defect held. A relaxation stops, often at its first step in the second functional, once it is predicted to gain under 4 meV more in the first or 8 meV in the second (16 after its first step), and that gain is counted. One that runs out of steps may have up to 50 meV left. The size correction (after Kumagai and Oba) uses a static permittivity of 11.2. Of the structures in PBEsol, 32 began from random distortions, at charges of +2, +1, 0, −1, −2 and −3. Where PBEsol left other forms near the best there, the lowest few were relaxed in r²SCAN too. That stage found no clearly lower state that is counted.", "Only the nearest neighbours are listed, so longer bonds may be left out.", "Every value leaves out spin–orbit coupling, which in r²SCAN narrows the host's gap by 0.10 eV (5%).", "The host was relaxed with its symmetry kept. On a coarser k-mesh that both codes took, VASP's gap with the supercell's PAW files differs from our DFT code's in HSE06 by +0.001 eV (+0.0%), and in DD-RSH-CAM by +0.015 eV (+0.7%).", "DD-RSH-CAM's share of exact exchange comes from the electronic permittivity in r²SCAN, and wasn't made self-consistent. Fitted to the screening in the random-phase approximation on r²SCAN's bands, its inverse range is 1.19 Å⁻¹.", "The search can still miss a lower structure. In 91 settled defects of a random sample, twelve further random starting structures at each charge that they held lowered the least energy at some Fermi level by over 0.1 eV in 11, in r²SCAN's first supercell. The median of those falls was 0.4 eV (17% of the gap), and the largest 1.9 eV. Counting unstable charges too, 27 of 424 states fell by over 0.1 eV. This record's values include no such further random structures.", "To scale any error here, 0.1 eV is 4.6% of this crystal's gap in HSE06. The tests and other runs of ours that the methods' notes cite mostly used earlier builds of the programs."], "on r²SCAN": ["Aligned by the mean electrostatic potential, HSE06's valence-band top lies 0.21 eV below r²SCAN's, and its conduction-band bottom 0.07 eV above r²SCAN's, whose gap is 1.87 eV with the supercell's settings. Unless it is said below, a deep level stays put while those edges move, so its depth changes by that edge's shift.", "With r²SCAN, VASP also relaxed the states that are stable or nearly so in a larger supercell, of 96 atoms whose images lie 14.2 Å apart, and corrected them likewise. That changed their energies by −0.36 eV at +2, −0.17 eV at +1, −0.09 eV at 0, −0.09 eV at −1, −0.03 eV at −2 and −0.11 eV at −3. The results include those changes, while the structures and the relaxation that follows a capture are the first cell's. Any other charge takes the change of the nearest one that was repeated. Counting from the valence-band top, the first cell alone gave (+1/0) at 0.33 eV; (0/−1) at 0.95 eV; (−1/−2) at 1.60 eV. A still larger cell might move (+2/+1) by up to as much again, either way.", "At a charge of −1, with two unpaired electrons and 54% of the atoms' spin on one Pd, it has 4 As at 2.47 to 2.50 Å, where In had 4 As at 2.61 Å. At a charge of −2, with one unpaired electron and 60% of the atoms' spin on one Pd, it has 4 As at 2.47 Å, where In had 4 As at 2.61 Å. At a charge of 0, with three unpaired electrons and 46% of the atoms' spin on one Pd, it has 4 As at 2.49 Å, where In had 4 As at 2.61 Å. At a charge of +1, it has 4 As at 2.45 to 2.48 Å, where In had 4 As at 2.61 Å. At a charge of −3, it has 4 As at 2.46 Å, where In had 4 As at 2.61 Å.", "These energies put the crystal 11 meV per atom above its competing phases of other formulas, which is within the functional's error, so it is taken as level with them, which narrows the chemical potentials' range or fixes them.", "At a charge of 0 the defect can capture an electron from the conduction-band bottom, which frees 1.20 eV. The atoms then move, by 2.6 amu^½ Å in mass-weighted distance, and give 0.17 eV to phonons, so the emission peaks at 1.03 eV. Of that relaxation, 0.04 eV is the correction for the cell's size, mostly for the ions' polarisation beyond it. The motion and its forces are only those within the cell. By the forces that set off that motion, the phonons' mean energy is 29 meV, and so the Huang–Rhys factor is 6.0. That makes the band 0.17 eV wide at half its height in the cold, and 0.23 eV at 300 K. The two states' parabolas cross 1.5 eV up, which is the classical barrier to capture without light. Any error in HSE06's gap passes into these energies. Stiff modes rule the phonons' mean energy, so the Huang–Rhys factor is a lower bound. This isn't the light of a transition within Pd's own d or f shells, which wasn't calculated. In our tests of an earlier version of this method in GaN, emission peaks were 0.15 to 0.9 eV too low, or 4 to 26% of its gap.", "Where Pd has a partly filled d or f shell, its levels are less sure, since r²SCAN misplaces such a shell. The spin isn't settled, since in the first supercell, with two unpaired electrons the charge of +1 lies only about 0.05 eV higher than with none; and with one unpaired electron the charge of 0 lies only about 0.01 eV higher than with three; and with no unpaired electrons the charge of −1 lies only about 0.03 eV higher than with two. That near the valence-band top, and at so high a charge, (+2/+1) may not lie in the gap at all, given the error of the correction for the cell's size. That near the conduction-band bottom, and at so high a charge, (−2/−3) may not lie in the gap at all, given the error of the correction for the cell's size.", "At a charge of +3, where it isn't stable, the last carriers may be the band's own, which only so small a cell holds near the defect. The size correction reaches 1.6 eV in the first supercell, so the energy at a charge of −3 is less sure. The level (+2/+1) lies inside r²SCAN's own valence band, and would leave the gap if it moved with that edge to HSE06's. The level (−2/−3) lies inside r²SCAN's own conduction band, and would leave the gap if it moved with that edge to HSE06's. Its structure at a charge of +2 isn't described here, and may differ by bonds that are broken or made.", "The chemical potentials rest on energies at 0 K in r²SCAN, by our DFT code, of the elements, the host and any competing phases, each relaxed within its symmetry and searched for lower magnetic states in small cells. Those phases were picked from lists of known and predicted crystals by earlier calculations and learned potentials' estimates, so one may have been missed. Unmeasured cells that seem to be only the host with a little of the guest weren't counted."], "on HSE06": ["Our DFT code then relaxed the perfect cell and eleven of the defect's structures in HSE06, on the same lattice. The perfect cell's atoms moved by up to 0.01 Å, which gained 0.00 eV, and the defect's structures were given the same moves beforehand. The valence-band top and the gap of 2.15 eV are HSE06's by our DFT code for the crystal's own cell, whose atoms were relaxed likewise, but on a k-mesh and with its symmetry kept. That hardly changed the gap.", "At each structure's end our DFT code searched for a lower electronic state, with the net spin free. The atoms were held in that search, so it can miss a state that is lower only once they have moved. For the states that count it found none more than 0.03 eV lower.", "At a charge of +1 the defect was also relaxed from this hybrid's state at a charge of 0, with a further hole put on another As nearby, which gave no clearly lower state with that hole trapped.", "With r²SCAN, VASP also relaxed the states that are stable or nearly so in a larger supercell, of 96 atoms whose images lie 14.2 Å apart, and corrected them likewise. That changed their energies by −0.36 eV at +2, −0.17 eV at +1, −0.09 eV at 0, −0.09 eV at −1, −0.03 eV at −2 and −0.11 eV at −3. HSE06 wasn't run in that cell, and its energies at those charges are given the same changes. A still larger cell might move a level by up to as much again, either way. Any other charge takes the change of the nearest one that was repeated.", "As the Fermi level rises through the gap, the defect's charge goes from +1 to 0, then −1, then −2, then −3. (+1/0) lies 0.32 eV above the valence-band top and 1.83 eV below the conduction-band bottom. (0/−1) lies 0.84 eV above the valence-band top and 1.31 eV below the conduction-band bottom. (−1/−2) lies 1.57 eV above the valence-band top and 0.59 eV below the conduction-band bottom. (−2/−3) lies 2.11 eV above the valence-band top and 0.04 eV below the conduction-band bottom.", "Counting from the valence-band top, the study from r²SCAN's energies, in the same gap, has (+2/+1) at 0.05 eV; (+1/0) at 0.41 eV; (0/−1) at 0.95 eV; (−1/−2) at 1.66 eV; (−2/−3) at 2.12 eV.", "At a charge of −1, with two unpaired electrons and 38% of the atoms' spin on one Pd, it has 4 As at 2.46 to 2.50 Å, where In had 4 As at 2.60 Å. At a charge of 0, with three unpaired electrons and 31% of the atoms' spin on one Pd, it has 4 As at 2.49 Å, where In had 4 As at 2.60 Å. At a charge of −2, with one unpaired electron and 46% of the atoms' spin on one Pd, it has 4 As at 2.47 Å, where In had 4 As at 2.60 Å. At a charge of +1, it has 4 As at 2.44 to 2.47 Å, where In had 4 As at 2.60 Å. At a charge of −3, it has 4 As at 2.45 Å, where In had 4 As at 2.60 Å.", "The defect's own relaxation in HSE06 gained 0.01 eV at +3, 0.01 eV at +2, 0.01 eV at +1, 0.00 eV at 0, 0.00 eV at −1, 0.01 eV at −2 and 0.01 eV at −3.", "At a charge of 0 the defect can capture an electron from the conduction-band bottom, which frees 1.31 eV. The atoms then move, by 2.8 amu^½ Å in mass-weighted distance, and give 0.18 eV to phonons, so the emission peaks at 1.13 eV. Of that relaxation, 0.04 eV is the correction for the cell's size, mostly for the ions' polarisation beyond it. The motion and its forces are only those within the cell. By the forces that set off that motion, the phonons' mean energy is 28 meV, and so the Huang–Rhys factor is 6.3. That makes the band 0.17 eV wide at half its height in the cold, and 0.24 eV at 300 K. The two states' parabolas cross 1.8 eV up, which is the classical barrier to capture without light. Any error in HSE06's gap passes into these energies. Stiff modes rule the phonons' mean energy, so the Huang–Rhys factor is a lower bound. This isn't the light of a transition within Pd's own d or f shells, which wasn't calculated. This hybrid's light, as it's calculated here, wasn't checked against measurement.", "Where Pd has a partly filled d or f shell, its levels are less sure, since its starting structures and spins come from semilocal functionals, and a hybrid too can misplace such a shell. That near the conduction-band bottom, and at so high a charge, (−2/−3) may not lie in the gap at all, given the error of the correction for the cell's size.", "The search can miss holes that are trapped on separate anions, and the hybrid was given a further start for them only where its notes say so, on one choice of atoms. So a state with several holes may lie lower than any here, by some tenths of an eV or more, which would move or add levels on the valence band's side.", "A further hole began with its spin parallel to the others. "], "on DD-RSH-CAM": ["Our DFT code then relaxed the perfect cell and ten of the defect's structures in DD-RSH-CAM, on the same lattice. The perfect cell's atoms hardly moved. The valence-band top and the gap of 2.26 eV are DD-RSH-CAM's by our DFT code for the crystal's own cell, whose atoms were relaxed likewise, but on a k-mesh and with its symmetry kept. That hardly changed the gap. DD-RSH-CAM's share of exact exchange falls from 100% at short range to 11% at long range, which is the inverse of the crystal's electronic permittivity, and is half way between at 0.4 Å.", "At each structure's end our DFT code searched for a lower electronic state, with the net spin free. The atoms were held in that search, so it can miss a state that is lower only once they have moved. For the states that count it found none more than 0.03 eV lower.", "With r²SCAN, VASP also relaxed the states that are stable or nearly so in a larger supercell, of 96 atoms whose images lie 14.2 Å apart, and corrected them likewise. That changed their energies by −0.36 eV at +2, −0.17 eV at +1, −0.09 eV at 0, −0.09 eV at −1, −0.03 eV at −2 and −0.11 eV at −3. DD-RSH-CAM wasn't run in that cell, and its energies at those charges are given the same changes. A still larger cell might move a level by up to as much again, either way. Any other charge takes the change of the nearest one that was repeated.", "As the Fermi level rises through the gap, the defect's charge goes from +1 to 0, then −1, then −2, then −3. (+1/0) lies 0.34 eV above the valence-band top and 1.91 eV below the conduction-band bottom. (0/−1) lies 0.87 eV above the valence-band top and 1.38 eV below the conduction-band bottom. (−1/−2) lies 1.62 eV above the valence-band top and 0.63 eV below the conduction-band bottom. (−2/−3) lies 2.24 eV above the valence-band top and 0.02 eV below the conduction-band bottom.", "Counting from the valence-band top, the study from r²SCAN's energies, in HSE06's gap of 2.2 eV, has (+2/+1) at 0.05 eV; (+1/0) at 0.41 eV; (0/−1) at 0.95 eV; (−1/−2) at 1.66 eV; (−2/−3) at 2.12 eV. That puts (+2/+1) 2.11 eV, (+1/0) 1.74 eV, (0/−1) 1.20 eV, (−1/−2) 0.49 eV and (−2/−3) 0.03 eV below HSE06's conduction-band bottom.", "At a charge of −1, with two unpaired electrons and 41% of the atoms' spin on one Pd, it has 4 As at 2.47 to 2.50 Å, where In had 4 As at 2.61 Å. At a charge of 0, with three unpaired electrons and 32% of the atoms' spin on one Pd, it has 4 As at 2.49 Å, where In had 4 As at 2.61 Å. At a charge of −2, with one unpaired electron and 53% of the atoms' spin on one Pd, it has 4 As at 2.48 Å, where In had 4 As at 2.61 Å. At a charge of +1, it has 4 As at 2.44 to 2.46 Å, where In had 4 As at 2.61 Å. At a charge of −3, it has 4 As at 2.45 Å, where In had 4 As at 2.61 Å.", "The defect's own relaxation in DD-RSH-CAM gained 0.01 eV at +3, 0.01 eV at +2, 0.01 eV at +1, 0.00 eV at 0, 0.00 eV at −1, 0.00 eV at −2 and 0.00 eV at −3.", "At a charge of 0 the defect can capture an electron from the conduction-band bottom, which frees 1.38 eV. The atoms then move, by 3.0 amu^½ Å in mass-weighted distance, and give 0.20 eV to phonons, so the emission peaks at 1.18 eV. Of that relaxation, 0.04 eV is the correction for the cell's size, mostly for the ions' polarisation beyond it. The motion and its forces are only those within the cell. By the forces that set off that motion, the phonons' mean energy is 28 meV, and so the Huang–Rhys factor is 7.0. That makes the band 0.18 eV wide at half its height in the cold, and 0.25 eV at 300 K. The two states' parabolas cross 1.8 eV up, which is the classical barrier to capture without light. Any error in DD-RSH-CAM's gap passes into these energies. Stiff modes rule the phonons' mean energy, so the Huang–Rhys factor is a lower bound. This isn't the light of a transition within Pd's own d or f shells, which wasn't calculated. This hybrid's light, as it's calculated here, wasn't checked against measurement.", "Where Pd has a partly filled d or f shell, its levels are less sure, since its starting structures and spins come from semilocal functionals, and a hybrid too can misplace such a shell. That near the conduction-band bottom, and at so high a charge, (−2/−3) may not lie in the gap at all, given the error of the correction for the cell's size.", "The search can miss holes that are trapped on separate anions, and the hybrid was given a further start for them only where its notes say so, on one choice of atoms. So a state with several holes may lie lower than any here, by some tenths of an eV or more, which would move or add levels on the valence band's side."]}, "run_times": ["HSE06 single point, with a search for lower states, in our DFT code, 2 runs (48 atoms): 190 to 431 s each on 8 vCPUs (AMD EPYC, Intel Xeon).", "HSE06 relaxation, with a search for lower states, in our DFT code, 12 runs (48 atoms): 118 to 1,480 s each on 8 vCPUs (AMD EPYC, Intel Xeon).", "HSE06 band edges of the host in our DFT code, 2 runs (8 atoms): 23 to 24 s each on 16 vCPUs (Intel Xeon).", "HSE06 relaxation of the host's own cell in our DFT code (8 atoms): 13 s on 8 vCPUs (AMD EPYC).", "DD-RSH-CAM single point, with a search for lower states, in our DFT code, 2 runs (48 atoms): 425 to 671 s each on 8 vCPUs (Intel Xeon).", "DD-RSH-CAM relaxation, with a search for lower states, in our DFT code, 11 runs (48 atoms): 200 to 2,387 s each on 8 vCPUs (AMD EPYC, Intel Xeon).", "DD-RSH-CAM band edges of the host in our DFT code, 2 runs (8 atoms): 14 to 15 s each on 16 vCPUs (AMD EPYC).", "DD-RSH-CAM relaxation of the host's own cell in our DFT code (8 atoms): 19 s on 8 vCPUs (AMD EPYC).", "HSE06 single point of a reference in our DFT code, 2 runs (1 atoms): 12 to 24 s each on 8 vCPUs (AMD EPYC).", "r²SCAN single point, with a search for lower states, in our DFT code, 7 runs (48 atoms): 37 to 111 s each on 8 vCPUs (AMD EPYC, Intel Xeon).", "r²SCAN single point of a reference in our DFT code, 2 runs (1 atoms): 3 s each on 8 vCPUs (AMD EPYC).", "G₀W₀ of the host in our DFT code (8 atoms): 47 s on 16 vCPUs (Intel Xeon).", "G₀W₀ of a doped supercell in our DFT code, 2 runs (48 atoms): 145 to 160 s each on 16 vCPUs (Intel Xeon)."]}